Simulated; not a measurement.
{"material": "amorphous Ge₂₅Sb₁₈S₅₇", "nominal_atomic_percent": {"Ge": 25.0, "S": 57.0, "Sb": 18.0}, "how_its_cells_were_made": "A learned potential (a NEP) cooled 6 melts of about 100 atoms (starting temperature 1200 K) at 0.7 K/ps, under 0.3 GPa, and another, PET-MAD, annealed them. VASP, in r²SCAN+rVV10 without spin, then relaxed each glass's atoms and volume at 0 K. The melts were cooled under a load, which was chosen to bring six trial glasses near their measured densities. So fast a quench leaves more disorder than a real glass has, and the composition may really crystallise or unmix.", "cell": "Number 3 of 6. One cell's values scatter about the glass's.", "atoms_in_the_cell": {"Ge": 25, "S": 57, "Sb": 18}, "structure": {"method": "A learned potential's quench, last relaxed in r²SCAN+rVV10 by our DFT code.", "cubic_cell_side_angstrom": 13.779, "positions_angstrom": {"Ge": [[8.96, 12.36, 5.38], [11.21, 1.67, 5.55], [7.03, 4.52, 1.12], [7.96, 13.59, 1.22], [4.42, 0.3, 0.12], [13.35, 8.96, 9.77], [5.63, 0.77, 11.63], [7.58, 6.35, 11.99], [13.11, 3.42, 10.08], [10.34, 9.71, 8.46], [7.67, 12.11, 12.07], [1.57, 4.45, 12.54], [3.5, 9.2, 1.61], [7.13, 0.77, 7.33], [11.59, 1.24, 12.3], [4.88, 11.64, 0.49], [10.5, 6.91, 13.69], [9.94, 7.34, 7.42], [11.84, 10.82, 4.09], [13.47, 13.77, 3.36], [0.83, 8.62, 3.44], [7.4, 6.39, 4.35], [6.77, 6.94, 7.79], [4.56, 4.53, 12.41], [11.34, 5.2, 5.11]], "S": [[7.3, 4.37, 3.33], [4.11, 9.77, 13.28], [13.41, 12.15, 4.92], [8.2, 2.26, 8.57], [9.44, 11.38, 11.12], [9.3, 8.78, 13.67], [5.82, 0.69, 2.0], [13.62, 5.2, 11.32], [1.23, 6.48, 2.9], [12.43, 8.65, 3.96], [6.6, 8.1, 3.24], [3.06, 6.16, 12.81], [9.73, 5.67, 11.99], [11.69, 0.51, 7.37], [5.06, 0.66, 8.08], [1.02, 7.48, 9.03], [0.48, 10.09, 11.38], [1.91, 11.39, 8.11], [12.18, 3.08, 0.16], [1.86, 0.01, 2.85], [11.26, 8.38, 10.4], [12.48, 13.08, 13.28], [8.62, 3.16, 0.32], [6.35, 4.67, 11.06], [10.46, 5.98, 1.96], [8.21, 12.57, 7.47], [2.34, 12.97, 11.08], [8.62, 5.88, 8.47], [7.46, 11.68, 3.93], [13.67, 1.6, 11.26], [1.83, 0.88, 6.22], [5.76, 12.27, 11.0], [1.99, 9.45, 5.14], [7.13, 1.38, 5.19], [2.98, 3.73, 3.69], [3.08, 3.1, 11.49], [10.07, 0.2, 4.26], [2.63, 6.07, 6.54], [9.99, 3.47, 5.87], [12.98, 2.08, 4.24], [7.03, 8.25, 10.98], [9.54, 6.94, 5.07], [11.89, 6.06, 7.36], [11.01, 11.22, 2.07], [0.35, 3.45, 8.12], [4.46, 10.99, 2.6], [10.21, 10.52, 5.6], [7.22, 11.37, 0.45], [1.27, 9.6, 1.51], [12.53, 7.69, 13.47], [5.12, 3.49, 0.54], [6.07, 5.69, 6.01], [6.87, 6.58, 0.32], [7.87, 0.52, 12.66], [7.3, 8.94, 6.92], [12.67, 9.86, 7.77], [10.93, 3.51, 9.71]], "Sb": [[2.72, 10.7, 10.27], [5.01, 7.59, 9.65], [10.41, 3.56, 1.96], [10.27, 1.17, 9.3], [4.0, 7.89, 5.46], [1.68, 0.56, 0.45], [0.74, 3.35, 1.09], [5.21, 9.87, 7.97], [11.41, 13.6, 1.62], [5.61, 13.36, 4.33], [3.8, 2.03, 5.29], [0.07, 7.69, 6.78], [4.66, 3.15, 7.72], [2.02, 1.66, 8.52], [1.22, 4.92, 4.86], [0.47, 13.05, 9.34], [11.28, 9.8, 12.64], [4.37, 6.91, 2.66]]}}, "density": {"method": "The volume that VASP's r²SCAN+rVV10 gave after the learned potential's quench.", "known_error": "It was about 4% under the measured density in 32 chalcogenide glasses and films.", "g_per_cm3": 3.7}, "thermal_conductivity": {"method": "Calculated by the harmonic theory of Allen and Feldman, in r²SCAN+rVV10 without spin, by our plane-wave PAW DFT code. That relaxed the cell's atoms again at its volume, to 0.003 eV/Å, and found its force constants by perturbation theory, at 300 eV and Γ. They were interpolated to 4×4×4 wavevectors. The long-ranged forces of the Born charges are left out in this cell, where the filled and empty levels at that k-point, which may be a defect's, lie within 0.5 eV, and the levels there are smeared by 0.05 eV. A mode's diffusivity sums its couplings to the others by the heat flux, and we gave that sum's delta function a Gaussian's standard deviation of 0.53 meV, which is four spacings of the lower half of the modes. The modes have Bose–Einstein statistics, and the structure is frozen at every temperature. Anharmonicity, the long free paths of sound waves, any electrons' heat and a film's interfaces are left out.", "known_error": "It usually reads low, and it failed its check on changes. For about 35 chalcogenide glasses and films at room temperature, it gave a median of about 0.75 of the measured value, and 0.6 to 1.15 for eight in ten. Most bulk selenides read about 0.7, as did Ge₂Sb₂Te₅, the best-measured film, while one laboratory's films and two Te-rich glasses mostly read high. It followed the changes among bulk Ge–Ga–Se glasses, but among like tellurides it did worse than assuming none. Other temperatures are unchecked, and many such glasses soften or crystallise below 600 K.", "at_300_k_w_per_m_k": 0.175, "along_x_y_and_z_at_300_k_w_per_m_k": [0.217, 0.144, 0.165], "by_temperature_w_per_m_k": {"100 K": 0.148, "150 K": 0.162, "200 K": 0.169, "250 K": 0.173, "300 K": 0.175, "400 K": 0.178, "500 K": 0.179, "600 K": 0.179}}, "run_times": ["r²SCAN+rVV10 relaxation, perturbation theory and Allen–Feldman sums in our DFT code (100 atoms): 573 s on 16 vCPUs (AMD EPYC)."]}